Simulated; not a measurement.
{"step": "N2H4* → 2 NH2*", "covered_by": "CH2CHCH2*, 3 in the cell, or 2.7 a nm²", "face": "Mo(110)", "about": "Part of a network of reactions for the thermal atomic layer deposition of Mo on itself. The slab was cut from the crystal at rev-vdW-DF2's lattice (a = 3.149 Å), and is 6.7 Å thick, with its lowest 50% of atoms held. In rev-vdW-DF2's tests of this slab with Cl, CO and an adatom, a finer k-mesh than the energies' moved an energy of adsorption by up to 0.03 eV (1.5%), a wider cell (where the site was the same) by 0.02 eV (0.8%), and more held layers by 0.02 eV (0.9%), where the percentages are of those energies' mean size. ", "method": "Plane-wave PAW DFT in our DFT code. rev-vdW-DF2 made the structures and vibrations, from starts that learned potentials proposed, and r²SCAN+rVV10, optB88-vdW and RPBE are single points on those structures. optB88-vdW is close kin to rev-vdW-DF2, so their agreement shows little. RPBE has no dispersion, so it binds large fragments too weakly, to the slab and to each other. A star marks what is adsorbed. Energies are electronic, with no zero-point energy unless they say so. PET-MAD ran with D3 dispersion. The slab is Mo64, with its lowest 32 atoms held, in a cell of 1.12 nm² by 22.5 Å, with a dipole correction. Its k-mesh is 2×2 shifted for structures and 3×3 for energies, which are extrapolated from a Gaussian smearing of 0.2 eV. Each energy had a search for lower electronic states. rev-vdW-DF2's also tested for a magnet, and the other methods have spin only where it found one. In a bond or a structure the slab's atoms are marked (s) and the layer's (l), and z is from the slab's highest atom under the layer alone. Atoms count as bonded within 1.22 times the sum of their covalent radii plus 0.1 Å, and hollows of different stacking aren't told apart. Wavenumbers are with the slab held still, so by the reduced mass the stretch of a bond to one of its atoms is too low, by up to about half where that atom is much the lighter. The layer is held still too, so the stretch of a heavy atom's bond to one of its light atoms can be several times too low. The layer's copies are spectators, and whatever the equation names is added to them. Every structure has that same count, which stay whole on the slab but are arranged anew, and its energy is taken against the layer alone, as its own search arranged it, which needn't be the lowest way. What is added can squeeze the spectators into the rest of a small cell, which can cost more than on a wide face at this coverage. Only a metal atom that is added, bare or in a complex, may bond to spectators, and not if one of its ligands is their like. Any other bond to one counts as another species, and so as another step. Whether such a layer would form, or last at a process's temperature, isn't tested here. Each reactant and product is at its lowest found, in a cell of its own with the whole layer.", "the_layer_alone_in_rev-vdW-DF2": {"copies_by_their_bonds": {"C to 1 Mo; C to 2 Mo; C to 3 Mo; H to 1 Mo (×2)": 2, "C to 1 Mo; C to 3 Mo (×2); H to 1 Mo (×2)": 1}}, "search": "The learned potential PET-MAD began 18 scans and 40 guesses with the bonds half made, tried tops in 112 further arrangements of the spectators, and refined the lowest. DFT tried 3 of its lowest paths, and a lower one may exist. Moves between sites, of the spectators too, are taken to be faster than the step.", "known_errors": ["Against 15 barriers of small molecules on Ru, Rh, Ir and NiAl, derived from measurements (three are those of functionals that match molecular beams, one of them RPBE), the mean absolute error was 0.41 eV (46% of the mean size) in rev-vdW-DF2, 0.50 (55%) in r²SCAN+rVV10, 0.35 (39%) in optB88-vdW and 0.16 (18%) in RPBE. On average rev-vdW-DF2 put the 7 from the gas 0.56 eV (77%) too low, the 5 splittings on the surface 0.29 eV (31%) too low and the 3 recombinations 0.28 eV (22%) too high. In rev-vdW-DF2, 29 differences between them of over 0.2 eV (0.87 on average) were 58% off, and 86% had the right sign. So rev-vdW-DF2 missed our pass mark (0.2 eV and 25%, with differences under 50% off and 85% right in sign). RPBE met it. Trends between faces are barely tested. No measured case had a halogen, a precursor or a large ligand, or was on Mo or a silicide.", "That check is of clean faces. Among spectators only two values were checked, water's binding among O on Ru and CO's barrier to burning among O on Rh (with 0.44 of a layer, against the measured 0.5), and the mean absolute error was 0.18 eV (20% of the mean size) in rev-vdW-DF2, 0.33 (37%) in r²SCAN+rVV10, 0.18 (21%) in optB88-vdW and 0.27 (30%) in RPBE. These are too few for a pass.", "A lower arrangement may exist. A fragment that is no step's reactant has seldom had such a start.", "Of 161 random states and tops on covered faces, a search twice as long from another seed found one lower by over 0.1 eV for 29 (18%), by 1.12 eV at most, and only a higher one for 25. It found one for 1 of the 2 that had none.", "In 14 random cases with no spin in the narrower cells, VASP's r²SCAN+rVV10 gave the saddles' heights over their two ends within 0.008 eV of this program's on average (1.0% of their mean size), and 0.04 eV at worst."], "outcome": "The top is a saddle that was converged on DFT's forces, with a negative curvature along its mode. DFT relaxations from its two sides gave the structures before and after it. Those could stop at 0.05 eV/Å, so either may be a shelf and no true minimum.", "top_above_the_reactants_eV": {"covered": {"rev-vdW-DF2": 0.13, "r²SCAN+rVV10": 0.22, "optB88-vdW": 0.1, "RPBE": 0.16, "range": "0.12 eV, 79% of their mean size (0.12 eV without RPBE)"}, "clean": {"rev-vdW-DF2": 0.28, "r²SCAN+rVV10": 0.39, "optB88-vdW": 0.24, "RPBE": 0.27}}, "top_above_the_free_molecule_eV": {"covered": {"rev-vdW-DF2": -0.96, "r²SCAN+rVV10": -0.96, "optB88-vdW": -1.04, "RPBE": -0.03, "range": "1.01 eV, 135% of their mean size (0.08 eV without RPBE)", "signs": "too near zero to tell"}, "clean": {"rev-vdW-DF2": -1.45, "r²SCAN+rVV10": -1.49, "optB88-vdW": -1.47, "RPBE": -0.64}}, "top_above_the_products_eV": {"covered": {"rev-vdW-DF2": 3.15, "r²SCAN+rVV10": 3.41, "optB88-vdW": 3.14, "RPBE": 3.06, "range": "0.35 eV, 11% of their mean size (0.27 eV without RPBE)"}, "clean": {"rev-vdW-DF2": 2.93, "r²SCAN+rVV10": 3.17, "optB88-vdW": 2.94, "RPBE": 2.84}}, "reaction_energy_eV": {"covered": {"rev-vdW-DF2": -3.02, "r²SCAN+rVV10": -3.2, "optB88-vdW": -3.05, "RPBE": -2.91, "range": "0.29 eV, 10% of their mean size (0.18 eV without RPBE)", "signs": "agree"}, "clean": {"rev-vdW-DF2": -2.65, "r²SCAN+rVV10": -2.78, "optB88-vdW": -2.7, "RPBE": -2.57}}, "rise_of_the_top_from_the_clean_face_eV": {"rev-vdW-DF2": 0.49, "r²SCAN+rVV10": 0.53, "optB88-vdW": 0.43, "RPBE": 0.62, "range": "0.19 eV, 37% of their mean size (0.10 eV without RPBE)", "signs": "agree"}, "rates": {"about": "By transition-state theory, at kT/h over the highest in free energy of the top and the two sides, with no tunnelling, diffusion or count of equivalent paths. Where two fragments meet, a constant is per site, and is to be multiplied by both coverages. The adsorbate's atoms vibrate harmonically on a rigid slab, with imaginary modes and those under 50 cm⁻¹ raised to that, which understates the entropy of what is loosely bound. They leave out the layer's own vibrations and the entropy of its arrangements.", "°C": [200, 300, 400], "forward": {"rev-vdW-DF2_zero_point_change_to_the_top_eV": -0.09, "rev-vdW-DF2_prefactor_over_the_top_at_300_°C_per_s": "1.0e+13", "log10_rate_constant_per_s": {"rev-vdW-DF2": [12.4, 12.6, 12.7], "r²SCAN+rVV10": [11.5, 11.9, 12.1], "optB88-vdW": [12.8, 12.9, 13.0], "RPBE": [12.2, 12.4, 12.5], "range": [1.3, 1.0, 0.9], "range_without_RPBE": [1.3, 1.0, 0.9]}}, "backward": {"rev-vdW-DF2_zero_point_change_to_the_top_eV": -0.01, "rev-vdW-DF2_prefactor_over_the_top_at_300_°C_per_s": "1.6e+13", "log10_rate_constant_per_s": {"rev-vdW-DF2": [-20.3, -14.4, -10.3], "r²SCAN+rVV10": [-23.1, -16.7, -12.3], "optB88-vdW": [-20.2, -14.4, -10.3], "RPBE": [-19.4, -13.7, -9.7], "range": [3.7, 3.0, 2.6], "range_without_RPBE": [2.9, 2.3, 2.0]}}, "from_the_gas": {"about": "Of an ideal gas that is trapped at every collision, and then either leaves or takes this step, on 15 sites a nm². It assumes a free way to where the path begins, which may be a ready hole in the layer, so the real chance may be orders of magnitude lower.", "collisions_per_site_and_s_at_10_Pa": [14000.0, 13000.0, 12000.0], "log10_chance_per_collision_if_the_way_in_is_free": {"rev-vdW-DF2": [0.0, 0.0, 0.0], "r²SCAN+rVV10": [0.0, 0.0, 0.0], "optB88-vdW": [0.0, 0.0, 0.0], "RPBE": [-3.6, -3.6, -3.5], "range": [3.6, 3.6, 3.5], "range_without_RPBE": [0.0, 0.0, 0.0]}}}, "in_rev-vdW-DF2": {"apart": {"N2H4*": "N to 1 Mo (×2)", "NH2*": "N to 2 Mo"}, "along_the_path": {"before": {"eV_against_the_top_on_the_structures_mesh": -0.17, "parting_N1–N4_Å": 1.47, "bonded": "N to 1 Mo (×2)"}, "top": {"eV_against_the_top_on_the_structures_mesh": 0.0, "parting_N1–N4_Å": 1.73, "bonded": "N to 1 Mo (×2)"}, "after": {"eV_against_the_top_on_the_structures_mesh": -2.39, "parting_N1–N4_Å": 3.82, "bonded": "N to 1 Mo; N to 2 Mo"}}, "at_the_top": {"bonds_to_the_slab_Å": {"N1–Mo(s)": [2.2], "N4–Mo(s)": [2.19]}, "own_bonds_Å": {"N1–H2": 1.03, "N1–H3": 1.03, "N1–N4": 1.73, "N4–H5": 1.03, "N4–H6": 1.03}, "bader_charge_e": -0.21, "bader_charges_e": {"N1": -0.82, "H2": 0.35, "H3": 0.36, "N4": -0.81, "H5": 0.36, "H6": 0.36}, "work_function_eV": {"the_layer_alone": 3.64, "with_it": 3.04}, "wavenumbers_cm-1": "579i 131 151 164 361 372 459 495 856 931 938 969 1429 1469 3261 3289 3379 3386", "to_the_nearest_spectators_Å": ["H6–H(l) 2.29", "H5–H(l) 2.43", "H2–H(l) 3.15"], "structure_Å": "N1 0.00 0.00 2.12; H2 0.32 0.75 2.74; H3 0.18 -0.91 2.56; N4 -1.73 0.10 2.09; H5 -2.05 -0.69 2.68; H6 -1.92 0.97 2.60; Mo(s) 0.58 0.00 0.00; Mo(s) -2.20 0.09 -0.04; H(l) -2.54 3.06 1.91; H(l) -2.05 -3.07 2.22; H(l) 3.01 2.24 2.07"}}, "doubts": ["The barrier to getting through the layer from the gas has no estimate here, and may be what limits this step."], "run_times": ["a search for a fragment's layers with the learned potential PET-MAD (128 atoms): 2,305 s on 16 vCPUs (AMD EPYC).", "anneals by molecular dynamics, and relaxations with a learned potential, and not DFT (88 atoms): 115 s on one shared H100.", "relaxations with a learned potential, and not DFT (88 atoms): 1 s on one shared H100.", "rev-vdW-DF2 relaxation of a slab in our DFT code, 4 runs (88 atoms): 65 to 91 s each on 16 vCPUs (AMD EPYC).", "rev-vdW-DF2 single point on a slab in our DFT code, with a search for lower electronic states, 4 runs (88 to 94 atoms): 32 to 267 s each on 16 vCPUs (AMD EPYC).", "a search for a fragment's poses with the learned potential PET-MAD (70 atoms): 176 s on 16 vCPUs (AMD EPYC).", "a search for a step's saddles with the learned potential PET-MAD, 2 runs (70 to 94 atoms): 758 to 1,194 s each on 16 vCPUs (AMD EPYC).", "a search for a fragment's poses among spectators with the learned potential PET-MAD (94 atoms): 643 s on 16 vCPUs (Intel Xeon).", "rev-vdW-DF2 search for a saddle and its ends in our DFT code, with the learned potential PET-MAD choosing the steps (94 atoms): 968 s on 16 vCPUs (Intel Xeon).", "r²SCAN+rVV10 single point on a slab in our DFT code, with a search for lower electronic states, 2 runs (88 to 94 atoms): 117 to 123 s each on 16 vCPUs (AMD EPYC).", "optB88-vdW single point on a slab in our DFT code, with a search for lower electronic states, 2 runs (88 to 94 atoms): 44 to 58 s each on 16 vCPUs (AMD EPYC).", "RPBE single point on a slab in our DFT code, with a search for lower electronic states, 2 runs (88 to 94 atoms): 41 to 103 s each on 16 vCPUs (AMD EPYC, Intel Xeon).", "rev-vdW-DF2 force constants of an adsorbate by finite differences in our DFT code (94 atoms): 697 s on 16 vCPUs (AMD EPYC)."]}